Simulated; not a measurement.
{"formula": "Ca5Ge3O11", "space_group": "P-1", "property": "point defect", "of": {"defect": "interstitial H"}, "method": {"name": "HSE06 supercell at one k-point, with the atoms held where r²SCAN left them after a search in PBEsol, and corrected for its size", "program": "VASP 6.6.1, with our DFT code for the band gap and the permittivities, and pydefect 0.10.1 for the correction", "known_error": "Hydrogen's levels were 0.09 eV from measured ones on average in eight semiconductors, though in wide gaps it came out deep where a shallow state is also seen."}, "notes": ["Charges from +1 to −1 were calculated, in a supercell of 114 atoms whose images lie 10.9 Å apart. There, at one mean-value k-point, away from Γ, VASP relaxed eleven defect structures with PBEsol, and then, with r²SCAN, the best at each charge that the defect held. A relaxation stops, often at its first step in the second functional, once it is predicted to gain under 4 meV more in the first or 8 meV in the second, and that gain is counted. One that runs out of steps may have up to 50 meV left. The size correction (after Kumagai and Oba) uses a static permittivity of 8.8 to 12.8 by axis.", "Only its likeliest places were calculated, so a lower one may have been missed. Only the nearest neighbours are listed, so longer bonds may be left out.", "The remaining notes are on the crystal's structure and ground state.", "The gap in r²SCAN is typically 20 to 30% too narrow, by our tests."], "caution": "Some of these results are doubtful; see the notes after them.", "values": {"host_band_gap_eV": 5.19, "stable_charges": [1, -1], "transition_levels": [{"charges": "+1/-1", "above_valence_band_eV": 3.69, "below_conduction_band_eV": 1.5}]}, "structure": {"cell": {"a": 6.96, "b": 6.981, "c": 11.019, "alpha": 85.45, "beta": 84.47, "gamma": 77.53}, "sites": [["Ca", "2i", 0.0032, 0.0325, 0.2431], ["Ca", "2i", 0.0747, 0.4506, 0.7536], ["Ca", "2i", 0.2887, 0.7009, 0.0044], ["Ca", "2i", 0.318, 0.6743, 0.4931], ["Ca", "2i", 0.4596, 0.0947, 0.7681], ["Ge", "2i", 0.1939, 0.1828, 0.4636], ["Ge", "2i", 0.2059, 0.2142, 0.0159], ["Ge", "2i", 0.4542, 0.4263, 0.2675], ["O", "2i", 0.0107, 0.6859, 0.8946], ["O", "2i", 0.0251, 0.7118, 0.6051], ["O", "2i", 0.1319, 0.1533, 0.8766], ["O", "2i", 0.1645, 0.1579, 0.621], ["O", "2i", 0.248, 0.5779, 0.2117], ["O", "2i", 0.2834, 0.9664, 0.3873], ["O", "2i", 0.2924, 0.9941, 0.1025], ["O", "2i", 0.3658, 0.3414, 0.4237], ["O", "2i", 0.3742, 0.3612, 0.9633], ["O", "2i", 0.3991, 0.7788, 0.7956], ["O", "2i", 0.4085, 0.4274, 0.6696]], "relaxed_in": "r²SCAN", "starting_structure": "a measured one from the Crystallography Open Database"}, "ground_state": {"method": "r²SCAN", "program": "our DFT code", "energy_above_hull_meV_per_atom": 10, "magnetic_order": "none"}, "notes_on_the_results": {"notes": ["VASP then ran HSE06 on four of the defect's structures and on the perfect cell, with the atoms held. Those are the states that were stable in r²SCAN or might become so, and the hybrid hasn't tested any other charge. The valence-band top is the perfect cell's highest level, moved by r²SCAN's step from its k-point to the true top, and the gap of 5.2 eV is HSE06's by our DFT code.", "As the Fermi level rises through the gap, the defect's charge goes from +1 to −1. (+1/−1) lies 3.69 eV above the valence-band top and 1.50 eV below the conduction-band bottom. It takes more than one electron at once (negative U), and there the charge 0 lies 1.28 eV higher.", "Counting from the valence-band top, the study from r²SCAN's energies, in the same gap, has (+1/−1) at 3.58 eV.", "At a charge of +1, it has 1 O at 1.02 Å. At a charge of −1, it has 1 Ge at 1.66 Å, and one O atom has moved 1.0 Å away from it.", "HSE06 often makes so wide a gap too narrow, by a few tenths of an eV or, in the widest, by over 2 eV, so levels may lie further from one edge or both than is given, and one just inside the true gap may be missed."]}, "run_times": {"this_property": ["Our DFT code, r²SCAN single point (38 atoms, 18 k-points): 9 s on 16 vCPUs (AMD EPYC).", "Our DFT code, HSE06 single point with band energies (38 atoms, 12 k-points, bands at 2 k-points): 4.3 min on 16 vCPUs (AMD EPYC).", "Our DFT code, r²SCAN single point with band energies (38 atoms, 48 k-points, bands at 4 k-points): 20 s on 16 vCPUs (AMD EPYC).", "Our DFT code, r²SCAN DFPT Γ-point phonons, permittivity and Born charges with their ground state (38 atoms, 18 k-points, further k-points of its own for the field's response): 2.5 min on 16 vCPUs (AMD EPYC).", "pydefect, finite-size charge corrections, 19 runs: 2 to 6 s each on 4 vCPUs, summing to 63 s.", "Its runs, timed or not, include those on the perfect crystal, and the semilocal search for the defect's structures."]}}